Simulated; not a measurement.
{"formula": "Ba2GeP2", "space_group": "P2_1/c", "property": "electronic permittivity and Born charges", "method": {"name": "HSE06 perturbation theory, with the ions held, on the structure from r²SCAN+rVV10", "program": "dft", "known_error": "In our tests of HSE06 on 19 crystals without moments, the electronic permittivity was typically 2% from the measured one, and at worst 35% too low."}, "notes": ["Those differ slightly, which adds to the error of any difference between the runs, and can by itself fail a check.", "The structure's stability wasn't tested in HSE06."], "caution": "Some of these results are doubtful; see the notes after them.", "structure": {"cell": {"a": 8.561, "b": 9.536, "c": 7.493, "beta": 105.97}, "sites": [["Ba", "4e", 0.0077, 0.1427, 0.2611], ["Ba", "4e", 0.4805, 0.6628, 0.0993], ["Ge", "4e", 0.357, 0.0296, 0.9737], ["P", "4e", 0.2369, 0.5988, 0.6582], ["P", "4e", 0.2446, 0.096, 0.6726]], "relaxed_in": "r²SCAN+rVV10", "starting_structure": "a calculated one from the Materials Project"}, "values": {"electronic_permittivity": null, "refractive_index": null, "principal_refractive_indices": null, "birefringence": null, "reflectance_below_the_gap": null, "electronic_polarisability_Å3_per_formula_unit": null, "electronic_permittivity_tensor": null, "born_charges_e": null}, "ground_state": {"method": "r²SCAN+rVV10", "program": "dft", "energy_above_hull_meV_per_atom": 0, "magnetic_order": "none"}, "notes_on_the_results": {"notes": ["The numbers that follow are only as calculated, and are too unsure to count as results. The response to a field didn't converge with the k-points of our usual mesh, and no finer one was run.", "Electronic permittivity ε∞, with the ions held: 7.78 along b, and from 8.63 to 8.97 in the plane of a and c, with a mean of 8.46. Well below the gap and above the vibrations, the mean gives a refractive index of 2.908, and the birefringence is 0.205.", "Born charges in e, as means over directions: Ba1 +3.08 (principal values +2.12, +2.84 and +4.27), Ba2 +1.70 (principal values +0.60, +1.99 and +2.51), Ge +0.96 (principal values −0.50, +1.12 and +2.26), P1 −2.84 (principal values −3.71, −2.61 and −2.21), P2 −2.89 (principal values −4.03, −2.48 and −2.16).", "Where the gap without exact exchange is narrow or closed, as it is here, HSE06's electronic permittivity can be far off.", "The remaining notes are on the crystal's structure and ground state.", "At its size, the gap in r²SCAN+rVV10 is typically 20 to 40% too narrow, by our tests, and can be under half the real one."]}, "run_times": {"this_property": ["HSE06 single point (20 atoms, 16 k-points): 34 s on 16 vCPUs (AMD EPYC).", "HSE06 DFPT permittivity and Born charges with their ground state (20 atoms, 16 k-points): 37 min on 32 vCPUs (AMD EPYC).", "r²SCAN DFPT permittivity and Born charges with their ground state (20 atoms, 16 k-points): 2.7 min on 16 vCPUs (AMD EPYC).", "r²SCAN DFPT permittivity and Born charges with their ground state (20 atoms, 40 k-points, further k-points of its own for the field's response): 2.7 min on 16 vCPUs (AMD EPYC).", "Together these used 22 vCPU-hours."]}}